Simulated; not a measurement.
{"formula": "LaCr4Se8", "space_group": "R-3m", "property": "relaxed structure and formation energy", "method": {"name": "r²SCAN", "program": "dft", "known_error": "On magnetic metals in our tests, it missed measured formation enthalpies by 0.08 eV per atom and volumes by 2% on average. Its competing phases and elements may have used any of our builds. Put on one zero, their energies agreed within 0.13 meV per atom in nine of ten, but about one magnetic run in fifty ended in another state."}, "notes": ["A learned potential took the relaxation's first steps, and DFT finished it. No distortion of lower symmetry was looked for, except any that an order of spins or orbitals brings, so the crystal may be unstable against one.", "The hull is built from a list of measured and predicted phases of these elements, in the same method. Most of those were relaxed by a learned potential and then loosely by DFT, which in a few left the potential's cell as it was.", "In our tests the cohesive energies of 22 transition metals missed by 0.4 eV per atom on average, and a compound carries its elements' errors in proportion.", "The states at the Fermi level are averaged over about 0.1 eV.", "A label such as Cr1 counts that element's sites, in the structure's order.", "Our list of phases has no other structure of this formula, so none was compared.", "Without a U, r²SCAN can turn an insulating sulfide or selenide with moments into a metal, as r²SCAN did GaV₄S₈ in our tests, though most such metals had no gap in HSE06 either.", "r²SCAN can give a metal moments that are too large, or that the real one lacks, and can choose the wrong order."], "caution": "Some of these results are doubtful; see the notes after them.", "values": {"formation_energy_eV_per_atom": -1.06, "energy_above_hull_meV_per_atom": 48, "cohesive_energy_eV_per_atom": 3.99, "band_gap_eV": 0.0, "states_at_fermi_level_per_eV_per_atom": 0.33, "unenhanced_sommerfeld_coefficient_mJ_per_K2_per_mol_of_atoms": 0.78, "density_g_per_cm3": 5.1, "volume_Å3_per_atom": 24.53, "magnetic_order": "ferromagnetic", "kind_of_order_is_decided_in_this_method": false, "net_moment_μB_per_formula_unit": 11.02, "dimensions_of_bonding": 3, "is_polar": false, "nearest_neighbours_Å": {"Cr–Se": 2.5, "La–Se": 2.97}, "neighbours": {"La": "6 Se at 2.97 Å [LaSe₆ octahedron, angles 78 to 102°]", "Cr1": "6 Se at 2.50 Å [CrSe₆ octahedron]", "Cr2": "6 Se (2 at 2.54 and 4 at 2.55 Å) [CrSe₆ octahedron, angles 87 to 93°]", "Se1": "3 Cr at 2.54 Å", "Se2": "3 Cr (1 at 2.50 and 2 at 2.55 Å) and 1 La at 2.97 Å"}, "shortest_distances_of_other_pairs_Å": {"Cr–Cr": 3.65}, "lowest_mixture_of_other_formulas": [{"formula": "Cr2Se3", "space_group": "R-3", "share_of_atoms": 0.769, "formation_energy_eV_per_atom": -0.834, "structure_is_from": "the Materials Project"}, {"formula": "LaSe2", "space_group": "P2_1/c", "share_of_atoms": 0.231, "formation_energy_eV_per_atom": -2.02, "structure_is_from": "the Materials Project"}], "energy_above_that_mixture_meV_per_atom": 48}, "structure": {"cell": {"a": 7.294, "c": 20.762}, "sites": [["La", "3a", 0, 0, 0], ["Cr", "3b", 0, 0, 0.5], ["Cr", "9d", 0.5, 0, 0.5], ["Se", "6c", 0, 0, 0.2353], ["Se", "18h", 0.1635, 0.8365, 0.5681]], "relaxed_in": "r²SCAN", "before_relaxation": {"source": "a calculated one from the Alexandria database", "space_group": "R-3m", "cell": {"a": 7.345, "c": 20.569}, "sites": [["La", "3a", 0, 0, 0], ["Cr", "3b", 0, 0, 0.5], ["Cr", "9d", 0.5, 0, 0.5], ["Se", "6c", 0, 0, 0.2345], ["Se", "18h", 0.1634, 0.8366, 0.568]]}}, "notes_on_the_results": {"notes": ["Through its 6 Se, La shares edges with 6 Cr, and corners with 6 Cr. Through its 6 Se, Cr1 shares edges with 6 Cr, and corners with 6 La. Through its 6 Se, Cr2 shares edges with 2 La and 6 Cr.", "The formation energy is relative to double hcp La, antiferromagnetic bcc Cr and trigonal Se.", "The magnetic order is undecided, since the lowest states are too close to rank with confidence.", "Its Fermi level lies about 0.3 eV below a gap of about 0.8 eV, with 1 hole between them for every 13 atoms."]}, "run_times": {"relaxation_and_ground_state": ["The learned potential PET-OMat, first guess at the structure, which DFT may not use (13 atoms): 10 s on 4 vCPUs (AMD EPYC).", "r²SCAN single point, 5 runs (13 atoms): from 16 s (100 k-points, light settings) to 28 s (128 k-points, spin-polarised, light settings) on 4 vCPUs (AMD EPYC), summing to 1.9 min.", "r²SCAN single point, 13 runs (spin-polarised): from 10 s (26 atoms, 50 k-points, light settings) to 2.2 min (26 atoms, 200 k-points) on 16 vCPUs (AMD EPYC), summing to 7.5 min.", "r²SCAN relaxation, 2 runs (spin-polarised): 16 s (13 atoms, 5×5×5 k-mesh, 5 steps) and 85 s (26 atoms, 64 k-points, 6 steps) on 16 vCPUs (AMD EPYC).", "r²SCAN single point with band energies, 2 runs (13 atoms, 400 k-points, spin-polarised): 47 s (bands at 3 k-points) and 56 s (bands at 101 k-points) on 16 vCPUs (AMD EPYC).", "Together these used 3.0 vCPU-hours."]}}